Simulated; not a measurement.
{"formula": "Ti2PtAl", "space_group": "Immm", "property": "electric field gradients and quadrupole couplings", "method": {"name": "r²SCAN", "program": "dft", "known_error": "These runs use the DFT code's usual PAW data, as the ground state did."}, "notes": ["The gradients are for atoms at rest. Vzz is the tensor's principal value of largest size. A coupling is the size of eQVzz/h, for the isotope's tabulated quadrupole moment Q (Stone, IAEA, INDC(NDS)-0833, 2021).", "Spin–orbit coupling is left out, which can move the gradients at and beside Pt. In our tests it moved some heavy elements' by next to nothing, and Bi's in Bi₂Se₃ by over half.", "We haven't compared a gradient at Pt with measurement, so the known error doesn't cover it.", "The gradients are those of the magnetic state, whose order, uneven filling of the orbitals or slight distortion can give a site a gradient or an asymmetry that the structure's symmetry forbids. Where it makes a site's atoms differ, the largest is given. An NQR line leaves out the hyperfine field of that order, which would split it.", "The remaining notes are on the crystal's structure and ground state.", "r²SCAN can give a metal moments that are too large, or that the real one lacks, and can choose the wrong order."], "caution": "Some of these results are doubtful; see the notes after them.", "structure": {"cell": {"a": 3.724, "b": 4.057, "c": 8.29}, "sites": [["Ti", "4i", 0, 0, 0.2418], ["Pt", "2b", 0, 0.5, 0.5], ["Al", "2d", 0.5, 0, 0.5]], "relaxed_in": "r²SCAN", "starting_structure": "a calculated one from the Alexandria database"}, "values": {"sites": {"Ti": {"Vzz_1e21_V_per_m2": -1.09, "asymmetry": 0.28, "isotope": "49Ti", "quadrupole_coupling_size_MHz": 6.54, "highest_NQR_line_MHz": 1.39}, "Pt": {"Vzz_1e21_V_per_m2": -21.0, "asymmetry": 0.92, "Vzz_axis": "along c"}, "Al": {"Vzz_1e21_V_per_m2": -2.35, "asymmetry": 0.49, "isotope": "27Al", "quadrupole_coupling_size_MHz": 8.31, "highest_NQR_line_MHz": 2.39}}}, "ground_state": {"method": "r²SCAN", "program": "dft", "energy_above_hull_meV_per_atom": 33, "magnetic_order": "antiferromagnetic"}, "notes_on_the_results": {"notes": ["By Löwdin's projections in the DFT code, Pt's d orbitals hold 8.91 electrons, and dxy + dx²−y² − (dxz + dyz)/2 − dz² is +0.04, with z along the axis of Vzz. These counts move charge from anions to cations, so they compare only between sites with like neighbours, and to about 0.03 electron. A positive imbalance makes Vzz more positive, but uneven p orbitals, which aren't counted, often outweigh it.", "The gradient at Pt is what is left of large parts that cancel.", "At Ti and Al, a coarser mesh of k-points may change the gradient by up to a quarter, or by 0.04 × 10²¹ V/m² where it is small.", "Where the asymmetry is near 1, Vzz's sign and axis say little."]}, "run_times": {"this_property": ["r²SCAN single point with electric field gradients (8 atoms, 3,136 k-points, spin-polarised): 76 s on 16 vCPUs (Intel Xeon).", "r²SCAN single point with electric field gradients on a coarser k-mesh as a check (8 atoms, 1,440 k-points, spin-polarised): 2.4 min on 4 vCPUs (Intel Xeon).", "r²SCAN single point (8 atoms, 1,728 k-points, spin-polarised): 27 s on 16 vCPUs (AMD EPYC).", "Together these used 37 vCPU-minutes."]}}